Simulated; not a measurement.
{"formula": "K3Sn2Br7", "space_group": "I4/mmm", "property": "Bader charges", "method": {"name": "r²SCAN+rVV10, with Bader's analysis of the density", "program": "our DFT code", "known_error": "In our tests on over 100 crystals, our DFT code's and VASP's mean charges of an element differed by 0.01 e in the median, and by about 0.3 e at most, in perchlorates, where our DFT code's match a calculation with all the electrons."}, "notes": ["A Bader charge is not an oxidation state: in a salt it's usually smaller, and in an alloy it also counts how the atoms share the space.", "Our own script averages the atoms' charges, and gives any maximum of the density on a bond between two like atoms of a non-metal or metalloid to those atoms.", "The values leave out spin–orbit coupling.", "The remaining notes are on the crystal's structure and ground state.", "With spin–orbit coupling a gap in r²SCAN+rVV10 is usually too narrow, so it needn't be nearer the real one than the gap without."], "caution": "The crystal's structure or ground state is in some doubt; see the notes after the results.", "structure": {"cell": {"a": 5.747, "c": 27.73}, "sites": [["K", "2a", 0, 0, 0], ["K", "4e", 0, 0, 0.1771], ["Sn", "4e", 0, 0, 0.3933], ["Br", "2b", 0, 0, 0.5], ["Br", "4e", 0, 0, 0.2915], ["Br", "8g", 0, 0.5, 0.1021]], "relaxed_in": "r²SCAN+rVV10", "starting_structure": "a calculated one from the Alexandria database"}, "values": {"mean_charges_e": {"K": 0.9, "Sn": 1.17, "Br": -0.72}, "mean_basin_volumes_Å3": {"K": 26.3, "Sn": 21.6, "Br": 45.0}}, "ground_state": {"method": "r²SCAN+rVV10", "program": "our DFT code", "energy_above_hull_meV_per_atom": 92, "magnetic_order": "none"}, "notes_on_the_results": {"notes": ["The basins leave out 5% of the cell, where the density is under 0.001 electrons per bohr³.", "The remaining notes are on the crystal's structure and ground state.", "At its size, the gap in r²SCAN+rVV10 is typically 20 to 40% too narrow, by our tests, and can be under half the real one."]}, "run_times": {"this_property": ["Our DFT code, r²SCAN+rVV10 single point with Bader charges (12 atoms, 100 k-points): 34 s on 4 vCPUs (Intel Xeon)."]}}